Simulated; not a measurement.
{"step": "CH3NHC* → CH3NC* + H*", "face": "Ru(0001)", "about": "Part of a network of reactions for the thermal atomic layer deposition of Ru on itself. The slab was cut from the crystal at rev-vdW-DF2's lattice (a = 2.711, c = 4.276 Å), and is 6.4 Å thick, with its lowest 50% of atoms held. In rev-vdW-DF2's tests of this slab with Cl, CO and an adatom, a finer k-mesh than the energies' moved an energy of adsorption by up to 0.01 eV (0.5%), a wider cell (where the site was the same) by 0.01 eV (0.6%), and more held layers by 0.07 eV (3.3%), where the percentages are of those energies' mean size.", "method": "Plane-wave PAW DFT in our DFT code. rev-vdW-DF2 made the structures and vibrations, from starts that learned potentials proposed, and r²SCAN+rVV10, optB88-vdW and RPBE are single points on those structures. optB88-vdW is close kin to rev-vdW-DF2, so their agreement shows little, and RPBE has no dispersion, so it binds large fragments too weakly. A star marks what is adsorbed. Each fragment is alone in its cell on a clean face, where a film that grows is crowded and rough. Energies are electronic, with no zero-point energy unless they say so. The slab is Ru64, with its lowest 32 atoms held, in a cell of 1.02 nm² by 22.5 Å, with a dipole correction. Its k-mesh is 2×2 shifted for structures and 3×3 shifted for energies, which are extrapolated from a Gaussian smearing of 0.2 eV. Each energy had a search for lower electronic states. rev-vdW-DF2's also tested for a magnet, and the other methods have spin only where it found one. Wavenumbers are with the slab held still, so by the reduced mass the stretch of a bond to one of its atoms is too low, by up to about half where that atom is much the lighter. Reactants and products are each at their lowest found, and apart, from runs that aren't among those timed here. Atoms count as bonded within 1.22 times the sum of their covalent radii plus 0.1 Å, and hollows of different stacking aren't told apart.", "search": "The learned potential PET-MAD began 18 scans and 40 guesses with the bonds half made, and refined the lowest, which it also tried at 24 other places. Another learned potential climbed from 32 copies of the lowest tops. DFT tried 2 of the lowest paths, and a lower one may exist. Moves between sites and conformers are taken to be faster than the step. One calculator jumped between all these structures, which is the likely cause of any warning on its trajectory's energy.", "known_errors": ["Against 15 barriers of small molecules on Ru, Rh, Ir and NiAl, derived from measurements (three are those of functionals that match molecular beams, one of them RPBE), the mean absolute error was 0.41 eV (46% of the mean size) in rev-vdW-DF2, 0.50 (55%) in r²SCAN+rVV10, 0.35 (39%) in optB88-vdW and 0.16 (18%) in RPBE. On average rev-vdW-DF2 put the 7 from the gas 0.56 eV (77%) too low, the 5 splittings on the surface 0.29 eV (31%) too low and the 3 recombinations 0.28 eV (22%) too high. In rev-vdW-DF2, 29 differences between them of over 0.2 eV (0.87 on average) were 58% off, and 86% had the right sign. So rev-vdW-DF2 missed our pass mark (0.2 eV and 25%, with differences under 50% off and 85% right in sign). RPBE met it. Trends between faces are barely tested. No measured case had a halogen, a precursor or a large ligand, or was on Mo or a silicide.", "A random 162 steps were searched again on PET-MAD alone, about three times as hard and from another seed. In rev-vdW-DF2 its top was over 0.1 eV lower (about 14% of a typical barrier) in 24, and that much higher in 11. Only 10 of the lower ones were converged saddles that lead to the products, and those were at most 0.5 eV lower.", "As a test of the program alone, VASP made r²SCAN+rVV10 single points on the same structures for 1099 steps of smaller fragments without spin. Its barriers differed from our DFT code's by a mean 0.004 eV (0.6% of their mean size), and by at most 0.03."], "outcome": "The top is a saddle that was converged on DFT's forces, with a negative curvature along its mode. DFT relaxations from its two sides gave the structures before and after it. Those could stop at 0.05 eV/Å, so either may be a shelf and no true minimum.", "top_above_the_reactants_eV": {"rev-vdW-DF2": 1.15, "r²SCAN+rVV10": 1.2, "optB88-vdW": 1.19, "RPBE": 1.17, "range": "0.05 eV, 4% of their mean size (0.05 eV without RPBE)"}, "reaction_energy_eV": {"rev-vdW-DF2": 0.15, "r²SCAN+rVV10": 0.13, "optB88-vdW": 0.16, "RPBE": 0.15, "range": "0.03 eV, 20% of their mean size (0.03 eV without RPBE)", "signs": "agree"}, "rates": {"about": "By transition-state theory, at kT/h over the highest in free energy of the top and the two sides, with no tunnelling, diffusion or count of equivalent paths. Where two fragments meet, a constant is per site, and is to be multiplied by both coverages. The adsorbate's atoms vibrate harmonically on a rigid slab, with imaginary modes and those under 50 cm⁻¹ raised to that, which understates the entropy of what is loosely bound.", "°C": [200, 300, 400], "forward": {"rev-vdW-DF2_zero_point_change_to_the_top_eV": -0.23, "rev-vdW-DF2_prefactor_over_the_top_at_300_°C_per_s": "1.6e+13", "log10_rate_constant_per_s": {"rev-vdW-DF2": [3.4, 5.2, 6.4], "r²SCAN+rVV10": [2.8, 4.7, 6.0], "optB88-vdW": [3.0, 4.8, 6.2], "RPBE": [3.1, 5.0, 6.3], "range": [0.6, 0.5, 0.4], "range_without_RPBE": [0.6, 0.5, 0.4]}}, "backward": {"rev-vdW-DF2_zero_point_change_to_the_top_eV": -0.04, "rev-vdW-DF2_prefactor_over_the_top_at_300_°C_per_s": "7.3e+12", "log10_rate_constant_per_s": {"rev-vdW-DF2": [2.6, 4.5, 5.8], "r²SCAN+rVV10": [1.8, 3.8, 5.2], "optB88-vdW": [2.3, 4.2, 5.5], "RPBE": [2.4, 4.3, 5.6], "range": [0.8, 0.7, 0.6], "range_without_RPBE": [0.8, 0.7, 0.6]}}}, "in_rev-vdW-DF2": {"apart": {"CH3NHC*": "C to 3 Ru; N to 1 Ru", "CH3NC*": "C to 3 Ru; N to 1 Ru", "H*": "H to 3 Ru"}, "along_the_path": {"before": {"eV_against_the_top_on_the_structures_mesh": -1.14, "parting_N2–H3_Å": 1.03, "bonded": "C to 3 Ru; N to 1 Ru"}, "top": {"eV_against_the_top_on_the_structures_mesh": 0.0, "parting_N2–H3_Å": 1.49, "bonded": "C to 3 Ru; N to 1 Ru; H to 1 Ru"}, "after": {"eV_against_the_top_on_the_structures_mesh": -0.75, "parting_N2–H3_Å": 2.6, "bonded": "C to 3 Ru; N to 1 Ru; H to 2 Ru"}}, "at_the_top": {"bonds_to_the_slab_Å": {"C1–Ru(s)": [2.02, 2.02, 2.11], "N2–Ru(s)": [2.27], "H3–Ru(s)": [1.8]}, "own_bonds_Å": {"C1–N2": 1.33, "N2–C4": 1.46, "C4–H5": 1.11, "C4–H6": 1.1, "C4–H7": 1.1}, "bader_charge_e": -0.48, "bader_charges_e": {"C1": 0.06, "N2": -1.03, "H3": 0.08, "C4": 0.33, "H5": 0.02, "H6": 0.04, "H7": 0.04}, "work_function_eV": {"clean": 5.3, "with_it": 4.81}, "d_band_centre_of_the_bonded_atoms_when_clean_eV": -1.46, "largest_move_of_a_slab_atom_Å": 0.12, "wavenumbers_cm-1": "1280i 78 124 177 253 297 337 442 486 590 918 1058 1099 1290 1359 1394 1415 1419 2871 2977 3028", "structure_Å": "C1 0.00 0.00 1.30; N2 -0.17 0.99 2.19; H3 -0.99 2.02 1.50; C4 0.86 1.40 3.14; H5 1.88 1.32 2.71; H6 0.78 0.76 4.03; H7 0.67 2.45 3.42; Ru(s) -1.43 -0.75 0.08; Ru(s) 0.02 1.70 0.04; Ru(s) 1.43 -0.74 0.08"}}, "run_times": ["a search for a fragment's poses with the learned potential PET-MAD (71 atoms): 360 s on 16 vCPUs (AMD EPYC).", "a search for a step's saddles with the learned potential PET-MAD (71 atoms): 829 s on 16 vCPUs (AMD EPYC).", "rev-vdW-DF2 search for a saddle and its ends in our DFT code, with the learned potential PET-MAD choosing the steps (71 atoms): 488 s on 16 vCPUs (AMD EPYC).", "rev-vdW-DF2 relaxation of a slab in our DFT code (64 atoms): 29 s on 16 vCPUs (AMD EPYC).", "rev-vdW-DF2 single point on a slab in our DFT code, with a search for lower electronic states, 3 runs (64 to 71 atoms): 16 to 360 s each on 16 vCPUs (AMD EPYC, Intel Xeon).", "r²SCAN+rVV10 single point on a slab in our DFT code, with a search for lower electronic states, 2 runs (64 to 71 atoms): 125 to 130 s each on 16 vCPUs (AMD EPYC).", "optB88-vdW single point on a slab in our DFT code, with a search for lower electronic states, 2 runs (64 to 71 atoms): 32 to 44 s each on 16 vCPUs (AMD EPYC).", "RPBE single point on a slab in our DFT code, with a search for lower electronic states, 2 runs (64 to 71 atoms): 24 to 63 s each on 16 vCPUs (AMD EPYC, Intel Xeon).", "searches for saddles and their ends with a learned potential, and not DFT (71 atoms): 29 s on one shared H100.", "rev-vdW-DF2 force constants of an adsorbate by finite differences in our DFT code, 2 runs (71 atoms): 223 to 325 s each on 16 vCPUs (AMD EPYC)."]}